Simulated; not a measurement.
{"formula": "C2H4K2N2O5", "space_group": "P2_1/c", "property": "point defect", "of": {"defect": "H vacancy", "site": ["H", "4e", 0.4089, 0.1508, 1.0101]}, "method": {"name": "r²SCAN+rVV10 supercell at one k-point, searched from several starting structures in PBEsol, corrected for its size, and set against HSE06's band edges", "program": "VASP 6.6.1, with our DFT code for the band edges and the permittivity, our DFT code for the search for higher spins, and pydefect 0.10.1 for the correction"}, "notes": ["The remaining notes are on the crystal's structure and ground state.", "The gap in r²SCAN+rVV10 is typically 20 to 30% too narrow, by our tests."], "caution": "Some of these results are doubtful; see the notes after them.", "structure": {"cell": {"a": 7.73, "b": 13.367, "c": 7.045, "beta": 109.96}, "sites": [["K", "4e", 0.1192, 0.0286, 0.3225], ["K", "4e", 0.1868, 0.7376, 0.22], ["C", "4e", 0.1841, 0.1896, 0.7397], ["C", "4e", 0.3493, 0.1236, 0.8556], ["O", "4e", 0.0381, 0.1482, 0.6319], ["O", "4e", 0.1916, 0.595, 0.5137], ["O", "4e", 0.2086, 0.2176, 0.2639], ["O", "4e", 0.2665, 0.5366, 0.2054], ["O", "4e", 0.4444, 0.6596, 0.0305], ["N", "4e", 0.2594, 0.5067, 0.5222], ["N", "4e", 0.2959, 0.0199, 0.8635], ["H", "4e", 0.4089, 0.1508, 1.0101], ["H", "4e", 0.4176, 0.6055, 0.1094], ["H", "4e", 0.4524, 0.1261, 0.7814], ["H", "4e", 0.4279, 0.1806, 0.3941]], "relaxed_in": "r²SCAN+rVV10", "starting_structure": "a measured one from the Crystallography Open Database"}, "values": {"host_band_gap_eV": 4.5, "stable_charges": null, "transition_levels": [{"charges": "+1/0", "above_valence_band_eV": null, "below_conduction_band_eV": null}, {"charges": "0/-1", "above_valence_band_eV": 2.35, "below_conduction_band_eV": 2.15}], "formation_energy_with_fermi_level_at_valence_band_top_eV": {"+1": null, "0": 1.66, "-1": 4.01}, "formation_energy_with_fermi_level_in_mid_gap_eV": 1.66, "growth_for_these_energies": {"chemical_potentials_from_elements_at_0_K_eV": {"H": -0.53}, "in_equilibrium_with": ["the phases into which the crystal would decompose, in its place", "solid K₂CO₃ from the Materials Project", "solid KHCO₃ from the Materials Project", "solid NH₄CH₂O₂N from the Materials Project", "solid K₂C₃O₃N₃H"]}, "unpaired_electrons": {"+1": 0, "0": 1, "-1": 0}, "capture_of_a_carrier": {"charge_before": -1, "captures": "hole", "zero_phonon_line_eV": 2.35, "relaxation_energy_eV": 0.93, "mean_phonon_energy_meV": 136, "huang_rhys_factor": null, "classical_barrier_to_nonradiative_capture_eV": 0.55, "emission_peak_if_radiative_eV": 1.42, "emission_width_at_300_K_eV": 0.84}}, "ground_state": {"method": "r²SCAN+rVV10", "program": "our DFT code", "energy_above_hull_meV_per_atom": 331, "magnetic_order": "none"}, "notes_on_the_results": {"notes": ["Charges from +3 to −1 were calculated, in a supercell of 120 atoms whose images lie 8.5 Å apart. There, at one mean-value k-point, away from Γ, VASP relaxed ten defect structures with PBEsol, and then, with r²SCAN+rVV10, the best at each charge that the defect held. A relaxation stops, often at its first step in the second functional, once it is predicted to gain under 4 meV more in the first or 8 meV in the second, and that gain is counted. One that runs out of steps may have up to 50 meV left. The size correction (after Kumagai and Oba) uses a static permittivity of 4.5 to 5.5 by axis. Of the four sites that H has, only three were calculated.", "Aligned by the mean electrostatic potential, HSE06's valence-band top lies 0.56 eV below r²SCAN+rVV10's, and its conduction-band bottom 0.50 eV above r²SCAN+rVV10's, whose gap is 3.44 eV with the supercell's settings. Unless it is said below, a deep level stays put while those edges move, so its depth changes by that edge's shift.", "At a charge of +1, its nearest C (at first 1.09 Å away) moves about 0.75 Å outwards. At a charge of 0, with one unpaired electron and 73% of the atoms' spin on one C, one O and one N, its nearest C (at first 1.09 Å away) moves about 0.55 Å outwards. At a charge of −1, its nearest C (at first 1.09 Å away) moves about 0.2 Å outwards.", "By these energies the crystal can't form from H₂, N₂ and O₂ at 1000 K and 1 bar (−0.71 eV for H, −1.03 eV for N and −1.10 eV for O), so, of the growths that its competing phases allow, the one that needs the least of those gases is taken, whether or not it is the best. These energies put the crystal 329 meV per atom above its competing phases of other formulas, so it is taken as level with them, which narrows the chemical potentials' range or fixes them.", "Where a closed shell's last filled and first empty orbitals lay close in energy and were at least partly localised, our DFT code relaxed it in r²SCAN+rVV10 both without spin and as a triplet. For the charge of +1, where they lay 0.11 eV apart, the triplet puts a hole into the valence band, and so isn't counted as a state of the defect; its total energy is 0.38 eV higher than the closed shell's. No state with opposed spins and no net moment was sought.", "At a charge of −1 the defect can capture a hole from the valence-band top, which frees 2.35 eV. The atoms then move, by 5.2 amu^½ Å in mass-weighted distance, and give 0.93 eV to phonons, so the emission peaks at 1.42 eV. Of that relaxation, 0.35 eV is the correction for the cell's size, mostly for the ions' polarisation beyond it. The motion and its forces are only those within the cell. By the forces that set off that motion, the phonons' mean energy is 136 meV, and so the Huang–Rhys factor is 6.8. That makes the band 0.84 eV wide at half its height in the cold, and 0.84 eV at 300 K. The two states' parabolas cross 0.55 eV up, which is the classical barrier to capture without light. Any error in HSE06's gap passes into these energies. Stiff modes rule the phonons' mean energy, and far softer ones the atoms' motion, so that Huang–Rhys factor can't be trusted. The hole is taken from its band's edge, though by this method it first traps itself in this crystal, by 0.91 eV, which would lower the zero-phonon line by as much. In our tests in GaN, this method's emission peaks were 0.15 to 0.9 eV too low.", "It didn't settle on every site, so a lower one may have been missed.", "This method gives each carrier all of its band edge's move from r²SCAN to HSE06, or none of it, though a carrier may really take a part. Carriers that several atoms near the defect share are given none, which may leave the calculated state too low at a charge of +1. So the energy at a charge of +1 turns on that, and isn't settled. That leaves the list of stable charges and the level (+1/0) unsettled.", "These numbers aren't settled, and are only for information. The charges that came out stable are +1, 0 and −1. With the Fermi level at the valence-band top, the formation energy came out at 1.23 eV at a charge of +1. Counted from the valence-band top, the runs put the level (+1/0) at 0.42 eV.", "With the Fermi level less than 0.50 eV below the conduction-band bottom its energy is below zero, so it would form until it had pushed the Fermi level back. No growth is in equilibrium with so unstable a crystal. Its own atoms' chemical potentials are on average 0.33 eV higher than those that are used, and one element's may be many times that, which would shift the formation energies, but not the levels.", "By this method, the last hole at a charge of +1 is bound hardly more deeply, if at all, than one that traps itself in the perfect crystal, which gains 0.91 eV with its self-interaction avoided. So it may belong or pass to the host, and that charge may not be stable. HSE06 often makes so wide a gap too narrow, by a few tenths of an eV or, in the widest, by over 2 eV, so levels may lie further from one edge or both than is given, and one just inside the true gap may be missed. The edges' error also passes into the formation energies of charged states, and of those with a shallow or localised carrier."], "on_the_method": {"known_error": "This sort of defect wasn't checked systematically, but donors' levels deeper than 0.1 eV were 0.4 eV from measured ones on average, and anion vacancies' 0.6 eV; formation energies were 0.5 eV off for Schottky and Frenkel pairs, nearly all in halides, and a like calculation of neutral oxygen vacancies was 0.8 eV off."}}, "run_times": {"this_property": ["Our DFT code, r²SCAN single point, 2 runs (60 atoms): 10 s (20 k-points) and 21 s (60 k-points) on 16 vCPUs (AMD EPYC).", "Our DFT code, r²SCAN single point with band energies, 3 runs (60 atoms): from 14 s (32 k-points, bands at 4 k-points) to 28 s (20 k-points, bands at 81 k-points) on 16 vCPUs (AMD EPYC), summing to 67 s.", "Our DFT code, HSE06 single point with band energies (60 atoms, 10 k-points, bands at 2 k-points): 2.9 min on 32 vCPUs (AMD EPYC).", "Our DFT code, r²SCAN DFPT Γ-point phonons, permittivity and Born charges with their ground state (60 atoms, 20 k-points, further k-points of its own for the field's response): 3.7 min on 16 vCPUs (AMD EPYC).", "pydefect, finite-size charge corrections, 9 runs: 2 to 3 s each on 4 vCPUs (AMD EPYC), summing to 26 s.", "Our DFT code, r²SCAN+rVV10 relaxation of a supercell's atoms, to compare its spins, 2 runs (119 atoms, 1 k-point): 12 min (9 steps) and 35 min (spin-polarised, 13 steps) on 4 vCPUs (Intel Xeon).", "Its runs, timed or not, include those on the perfect crystal, and any on an element, but not those behind its hull of competing phases."]}}